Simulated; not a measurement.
{"film": "amorphous InGaZnO₄ of low density (4.75 g/cm³)", "defect": "one added H", "method": "Plane-wave PAW DFT in VASP 6.6.1, with the potentials In_d, Ga_d_GW, Zn, O and H, at 450 eV, in a periodic amorphous cell of about 72 metal atoms, made self-consistent at the one k-point (¼, ¼, ¼). Each run begins with a rough one in PBEsol, which in a charged cell gives a BRMIX warning, as it starts from neutral atoms. Every run is a single point at a structure that r²SCAN relaxed in our DFT code, in a cell that a learned potential had quenched. A defect's structure is a minimum from a search about one site. It needn't be the lowest there, nor its charge the stable one. The cell has one defect for about 100 O, and a uniform background cancels any charge. Its O are matched to the perfect film's by the least movement, which also names any vacant site, and a distance from the defect is from the nearest of that site and its H. r²SCAN and LAK are meta-GGAs, and HSE06 is a screened hybrid. A shift is a core electron's binding energy, as XPS sees it, less its element's mean in the perfect cell. An initial-state shift has no hole, and is that of the depth of r²SCAN's 1s level, for the metals too. A shift with the hole comes from the cost in total energy of taking an electron from one atom's O 1s, In 3d, Ga 2p or Zn 2p shell and out of the cell, while the valence electrons relax, without spin, and the atoms and the other core electrons are held. That cost less the 1s level's depth is set against its mean over eight O, or two atoms of that metal, drawn at random from the perfect cell, and the difference is added to the initial-state shift. A defect's cell is aligned with the perfect one on the levels of the half of the atoms that lie furthest from the defect. The atoms described are any hydroxyl's O, the nearest metal to any H on metal and, where electrons are trapped, the nearby metal or pair of metals whose spheres gain most s electrons in r²SCAN. Beside an H, those must also match the metals that hold the electrons in our DFT code. If that leaves no O or no metal, the most changed one is added, which is that within 4 Å whose 1s level the defect moves most, up or down. In, Ga and Zn count as bonded to O within 2.65, 2.35 and 2.5 Å, and to H within 2.45, 2.2 and 2.25, and H to O within 1.3.", "film's_making": "The film is modelled by 8 cubic, periodic and stoichiometric cells of 168 atoms, with no surface and no hydrogen of their own. A learned potential cooled each from a melt, at 10 K/ps from 1,900 to 700 K, in a swollen box that it then released, which left it less dense, with wider voids. r²SCAN relaxed the cells to zero pressure, though a cube keeps a shear stress of about 1 GPa, and aged them: it put a vacancy (neutral, and +2) or a proton at each O, or a hydride beside each metal atom, relaxed, undid that and relaxed again, and kept any form that was over 0.04 eV lower with no O–O or metal–metal bond. A wider search can still find lower ones. A sputtered or ALD film isn't made so, and its structure may differ.", "known_errors": "An initial-state shift can have the wrong sign beside a defect: in our first 450 or so defects, r²SCAN's hole added 0.4 to 1.0 eV at a hydroxyl, and took 0.3 to 1.0 eV from a metal with trapped electrons, 0.2 ± 0.1 from a hydride's metal and 0.1 ± 0.2 from an O beside a vacancy. Beside a charged defect that was alone, with no free carriers, the shifts would be roughly 0.2 eV higher for each positive charge and lower for each negative one, which can be 100% of them, and that isn't added. The few drawn atoms leave the zero of the shifts with a hole unsure by about 0.04 eV, or 8% of a shift of 0.5 eV. In five defects' cells, a cutoff of 600 eV or four k-points moved r²SCAN's shifts by at most 0.01 eV, or 2% of their mean size. Between gases, such shifts were within about 5% of those of PySCF with all electrons, though each metal had only two or three gases. No larger cell was tried, and no second code has repeated a film.", "lab_check": "Against hydroxyls' measured O 1s shifts in eight crystalline hydroxides and oxyhydroxides, r²SCAN's were 14% (0.16 eV) off on average, mostly too small, which passes our bar of 25%. LAK's and HSE06's were 12% off. In amorphous InGaZnO₄, ZnGa₂O₄ and ZnAl₂O₄, seven separations of O 1s from a metal's line, less the same in that metal's own oxide, were 92% (0.23 eV) off in r²SCAN, which misses that bar, though the sources themselves scatter by 0.1 to 0.3 eV. The shifts of metal–metal bonds in GaSe and InSe had the right sign and were 33% too small, but are too few for a test. No shift at a vacancy or a hydride was checked.", "series": "XPS shifts: added H atoms in amorphous InGaZnO₄ of low density (4.75 g/cm³)", "cell": {"name": "cell 8, site 152", "atoms_with_no_defect": "In24 Ga24 Zn24 O96", "side_Å": 13.98, "film's_density_g/cm³": 4.75}, "charge": "−1", "hydrogen_is": "H on metal", "atoms_within_4_Å_of_the_defect_or_described_below,_by_their_numbers_in_this_cell,_xyz_in_Å": "H 168: 0.00 0.00 0.00; Ga 37: -0.71 1.52 -0.16; Zn 64: -0.15 -1.51 -1.03; O 123: 1.03 2.29 0.45; O 87: -2.45 0.74 -0.40; O 136: -1.55 -2.18 0.03; O 157: 0.96 -1.13 -2.48; O 83: -0.39 2.25 -1.87; Ga 43: -2.94 -0.95 -0.08; In 11: 1.52 1.92 2.40; O 102: 3.17 0.56 -1.22; In 18: 1.88 2.53 -1.45; O 152: -0.49 1.77 2.97; O 73: -1.73 3.13 0.44; Ga 41: 2.43 -0.10 -2.80; O 90: -0.94 -2.99 -2.46", "about_this_form": ["This form came from a search for H on metal, which usually isn't the lowest at this charge: in r²SCAN a hydroxyl beside a metal–metal bond is often lower."], "atoms": [{"line": "O 1s of atom 123", "is": "the most changed O within 4 Å", "neighbours_(and_how_many_O_each_metal_has)": "Ga at 2.00 Å (4 O), In at 2.05 Å (4 O), In at 2.09 Å (6 O)", "from_the_defect_Å": 2.55, "in_the_perfect_film": "Ga at 1.85 Å (4 O), In at 2.09 Å (4 O), In at 2.17 Å (6 O)", "moved_from_there_Å": 0.43, "initial-state_shift_in_r²SCAN_eV": -0.22, "of_which_the_change_from_the_perfect_film_eV": -0.83, "shift_with_the_hole_eV": {"r²SCAN": -0.37, "LAK": -0.37, "HSE06": -0.36}}, {"line": "Ga 2p of atom 37", "is": "the nearest metal to an H on metal", "neighbours": "O at 1.88, 1.92, 2.00 and 2.01 Å; H at 1.68 Å; nearest metal Zn at 2.77 Å", "from_the_defect_Å": 1.68, "in_the_perfect_film": "O at 1.83, 1.85, 1.86 and 1.89 Å; nearest metal Zn at 2.70 Å", "moved_from_there_Å": 0.29, "initial-state_shift_in_r²SCAN_eV": -0.11, "of_which_the_change_from_the_perfect_film_eV": -0.45, "shift_with_the_hole_eV": {"r²SCAN": -0.35, "LAK": -0.31, "HSE06": -0.36}}], "other_atoms_within_4_Å": {"columns": "the atom (and its neighbours), its distance from the defect in Å, its initial-state shift in r²SCAN, and the change in that from the perfect film, in eV", "rows": ["Zn 64 (3 O and 1 H, was 3 O) 1.83 0.54 -0.45", "O 87 (InGa2) 2.59 -0.12 -0.68", "O 136 (Ga2Zn) 2.68 -0.35 -0.42", "O 157 (InGaZn) 2.89 -0.25 -0.44", "O 83 (InGaZn2) 2.95 -0.52 -0.37", "Ga 43 (4 O) 3.09 -0.35 -0.31", "In 11 (4 O) 3.43 0.06 -0.30", "O 102 (InGa2) 3.45 -0.33 -0.15", "In 18 (6 O) 3.47 -0.02 -0.40", "O 152 (In2Zn) 3.49 -0.14 -0.17", "O 73 (In2GaZn) 3.61 -0.10 -0.37", "Ga 41 (4 O) 3.70 -0.50 -0.20", "O 90 (InGaZn2) 3.98 -0.62 -0.40"]}, "initial-state_shifts_in_r²SCAN_of_the_cell's_96_O": {"mean_change_from_the_perfect_film_of_the_9_within_4_Å_eV": -0.42, "greatest_eV": {"here": 0.64, "at_the_same_sites_in_the_perfect_film": 0.72}, "number_over_+0.8_eV": {"here": 0, "at_the_same_sites_in_the_perfect_film": 0}}, "rough_addition_to_the_shifts_beside_the_defect_if_it_were_alone,_with_no_background_or_free_carriers,_as_a_point_charge_in_the_film's_calculated_static_permittivity_eV": -0.29, "mean_seconds_for_one_hole_on_16_vCPUs,_with_the_last_two_starting_from_r²SCAN's_orbitals": {"the start in PBEsol": 342, "r²SCAN": 568, "LAK": 648, "HSE06": 2886}, "run_times": ["r²SCAN ground state, with core levels and field gradients, in VASP, 2 runs (168 to 169 atoms): 741 to 868 s each on 16 vCPUs (AMD EPYC, Intel Xeon).", "single points with a core hole in r²SCAN, then LAK, then HSE06, in VASP, 2 runs (169 atoms): 4,107 to 4,785 s each on 16 vCPUs (Intel Xeon).", "LAK ground state, with core levels and field gradients, in VASP (169 atoms): 835 s on 16 vCPUs (Intel Xeon).", "HSE06 ground state, with core levels and field gradients, in VASP (169 atoms): 2,177 s on 16 vCPUs (AMD EPYC)."]}